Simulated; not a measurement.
{"formula": "Ti2AuAl3", "space_group": "R-3m", "property": "Bader charges", "method": {"name": "r²SCAN, with Bader's analysis of the density", "program": "our DFT code", "known_error": "In our tests on over 100 crystals, our DFT code's and VASP's mean charges of an element differed by 0.01 e in the median, and by about 0.3 e at most, in perchlorates, where our DFT code's match a calculation with all the electrons."}, "notes": ["A Bader charge is not an oxidation state: in a salt it's usually smaller, and in an alloy it also counts how the atoms share the space.", "Our own script averages the atoms' charges, and gives any maximum of the density on a bond between two like atoms of a non-metal or metalloid to those atoms.", "Electrons between the atoms, as in an electride, count as an atom's unless the density has a maximum there.", "The values leave out spin–orbit coupling.", "The remaining notes are on the crystal's structure and ground state.", "r²SCAN can give a metal moments that are too large, or that the real one lacks, and can choose the wrong order."], "caution": "The crystal's structure or ground state is in some doubt; see the notes after the results.", "structure": {"cell": {"a": 5.195, "c": 12.407}, "sites": [["Ti", "6c", 0, 0, 0.3786], ["Au", "3a", 0, 0, 0], ["Al", "9d", 0.5, 0, 0.5]], "relaxed_in": "r²SCAN", "starting_structure": "a guess, made by putting other elements into another crystal's structure, and relaxing or resizing it with learned potentials"}, "values": {"mean_charges_e": {"Ti": 1.08, "Au": -3.63, "Al": 0.49}, "mean_basin_volumes_Å3": {"Ti": 13.0, "Au": 31.4, "Al": 13.1}}, "ground_state": {"method": "r²SCAN", "program": "our DFT code", "energy_above_hull_meV_per_atom": 18, "magnetic_order": "ferromagnetic", "kind_of_order_is_decided_in_this_method": false}, "notes_on_the_results": {"notes": ["The remaining notes are on the crystal's structure and ground state.", "Another structure of this formula, one from Alexandria in space group P6_3/mmc, lies 18 meV per atom below the crystal.", "The magnetic order is undecided, since the lowest states are too close to rank with confidence."]}, "run_times": {"this_property": ["Our DFT code, r²SCAN single point with Bader charges (6 atoms, 1,024 k-points, spin-polarised): 59 s on 4 vCPUs (AMD EPYC)."]}}